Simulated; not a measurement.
{"formula": "Pb4V2O4(Se2O5)(SeO3)4", "space_group": "Fdd2", "property": "an insulator's quasiparticle gap, as photoemission measures it", "method": {"name": "G₀W₀, starting from the crystal as relaxed in r²SCAN", "program": "dft", "settings": {"start": "HSE06"}, "as_run": ["G₀W₀ from HSE06, by the DFT code, on the structure that r²SCAN relaxed in the DFT code, with the screening's full dependence on frequency and without spin–orbit coupling or phonons."], "by_quantity": ["band gap, least direct gap: G₀W₀ from HSE06"], "in_general": "One step of many-body perturbation theory corrects a starting functional's band edges for screened exchange and correlation. Excitons, phonons and spin–orbit coupling, which usually lower absorption edges, are left out. Started from r²SCAN it averaged 0.1 eV above 24 simple solids' measured gaps, and started from HSE06 0.3, scattering by 0.2. Those tests extrapolated the basis, where this calculation takes the DFT code's correction for it, and their errors needn't hold where compact d or f levels form a band edge. The DFT code calculates the quasiparticle levels. Our own scripts extrapolate them in k-points, apply the DFT code's correction for the incomplete basis, interpolate the corrections onto the crystal's denser bands, and for heavy atoms may estimate spin–orbit coupling from its effect in r²SCAN."}, "notes": ["G₀W₀ from HSE06, by the DFT code, on the structure that r²SCAN relaxed in the DFT code, with the screening's full dependence on frequency and without spin–orbit coupling or phonons."], "caution": "Some of these results are doubtful; see the notes after them.", "structure": {"cell": {"a": 12.318, "b": 25.007, "c": 13.1}, "sites": [["Pb", "16b", 0.1047, 0.2106, 0], ["Pb", "16b", 0.1172, 0.1306, 0.7175], ["V", "16b", 0.11, 0.1324, 0.2564], ["Se", "16b", 0.0972, 0.0599, 0.9587], ["Se", "16b", 0.1075, 0.4495, 0.7252], ["Se", "16b", 0.1188, 0.0292, 0.5074], ["O", "8a", 0, 0, 0.4443], ["O", "16b", 0.0146, 0.4268, 0.5337], ["O", "16b", 0.0281, 0.404, 0.7908], ["O", "16b", 0.0458, 0.208, 0.5627], ["O", "16b", 0.046, 0.0582, 0.8387], ["O", "16b", 0.0598, 0.0564, 0.6112], ["O", "16b", 0.0636, 0.1671, 0.1602], ["O", "16b", 0.0692, 0.2251, 0.8038], ["O", "16b", 0.0723, 0.1563, 0.3949], ["O", "16b", 0.0737, 0.3296, 0.4644], ["O", "16b", 0.0858, 0.3698, 0.205]], "relaxed_in": "r²SCAN", "starting_structure": "a measured one from the Crystallography Open Database"}, "values": {"band_gap_by_G₀W₀_from_HSE06_in_eV": 4.47, "least_direct_gap_by_G₀W₀_from_HSE06_in_eV": 4.47, "excess_of_the_least_direct_gap_over_the_band_gap_by_G₀W₀_from_HSE06_in_eV": 0}, "notes_on_the_results": {"notes": ["Band gap by G₀W₀: 4.47 eV, direct, at Γ. Other k-points, in another valley or along a flat band, lie so near an edge in energy that whether the gap is direct is too close to tell. Taken at face value, the conduction band is 0.01 eV higher at the zone-boundary point k = (0, 1, 0) than at Γ. In r²SCAN the conduction-band bottom is at a point near k = (0.6, 0, 0), where G₀W₀'s band is too near its own bottom to tell which is lower. Here k is in the reciprocal axes of the conventional cell.", "In HSE06, G₀W₀'s two edge states lie 3.61 eV apart. With bare exact exchange in place of HSE06's exchange and correlation they would lie 13.1 eV apart, so screening takes back 8.6 eV. The quasiparticles' weights Z are 0.79 at the top and 0.76 at the bottom.", "Convergence: 8 k-points, with the screening and the empty bands cut off at 100 eV, give an unconverged 4.69 eV between the final edge states. Extrapolating the mesh, from 3 and 8 points, changes that by −0.01 eV. The DFT code's own correction for the incomplete basis, taken from two further runs on that finer mesh, one without it and one with it and with the program's own choice of bands and screening cutoff, changes those states' separation by −0.20 eV. The numerical error is about ±0.25 eV, mostly from the basis. That error's share from the basis isn't measured for this crystal, but is taken as 40% of the correction, and at least 0.25 eV.", "The compact d levels of V converge very slowly with the basis in GW, so where they form a band edge, the gap rests on the DFT code's correction for that basis, and may be off by a few tenths of an eV. But its accuracy isn't established for V, where the error may be larger. Spin–orbit coupling narrows r²SCAN's gap by 0.03 eV."], "on_the_method": {"caveats": ["The compact d levels of V converge very slowly with the basis in GW, so where they form a band edge, the gap rests on the DFT code's correction for that basis, and may be off by a few tenths of an eV. But its accuracy isn't established for V, where the error may be larger.", "The numerical error is about ±0.25 eV, mostly from the basis. That error's share from the basis isn't measured for this crystal, but is taken as 40% of the correction, and at least 0.25 eV."], "uncertainty_of_the_calculation": {"band gap": "0.25 eV"}}}, "run_times": {"this_calculation": ["G₀W₀@HSE06 quasiparticle energies with their ground state, 2 runs (66 atoms, 2,595 bands, 100 eV screening cutoff): 2.3 min (3 k-points) and 3.5 min (2×2×2 k-mesh) on 60 vCPUs (AMD EPYC).", "G₀W₀@HSE06 quasiparticle energies without the basis correction, with their ground state (66 atoms, 2×2×2 k-mesh, 2,595 bands, 100 eV screening cutoff): 6.1 min on 60 vCPUs (Intel Xeon).", "G₀W₀@HSE06 quasiparticle energies with the basis correction, with their ground state (66 atoms, 2×2×2 k-mesh, 1,610 bands, 101 eV screening cutoff): 4.4 min on 60 vCPUs (Intel Xeon).", "r²SCAN+SOC single point with band energies (66 atoms, 9 k-points, with a search for the band edges over many further k-points): 2.6 min on 16 vCPUs (AMD EPYC).", "Together these used 17 vCPU-hours."]}}